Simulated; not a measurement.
{"formula": "SrCaMo2O8", "space_group": "I-4m2", "property": "refractive index and optical absorption", "method": {"name": "r²SCAN by independent particles, moved to HSE06's gap, without excitons, local fields, phonons or spin–orbit coupling", "program": "dft", "known_error": "In our tests on 54 crystals with direct gaps over 1.2 eV, it missed the refractive index measured below the gap by 3% on average, while Abbe numbers were about a quarter too high, and absorption near the edge was often only half the measured."}, "notes": ["The onsets share the error of HSE06's gap. In our tests on 35 oxides of early transition metals to which it gave over 4 eV, HSE06's gap was always wider than the measured one, mostly an edge of absorption, by 1.0 eV on average.", "The remaining notes are on the crystal's structure and ground state.", "In a wide-gap oxide of Ti, V, Nb, Ta, Mo or W, the gap in r²SCAN is typically 0 to 15% below the measured edge of absorption, by our tests."], "structure": {"cell": {"a": 7.53, "c": 6.707}, "sites": [["Sr", "2a", 0, 0, 0], ["Ca", "2c", 0, 0.5, 0.25], ["Mo", "2b", 0, 0, 0.5], ["Mo", "2d", 0, 0.5, 0.75], ["O", "8i", 0.187, 0, 0.6598], ["O", "8i", 0.3184, 0, 0.084]], "relaxed_in": "r²SCAN", "starting_structure": "a calculated one from the Alexandria database"}, "values": {"refractive_index_at_long_wavelengths": 1.9, "electronic_permittivity": 3.6, "refractive_index_at_589_nm": 1.94, "refractive_index_at_589_nm_by_polarisation": {"across c": 1.9, "along c": 2.01}, "birefringence_at_long_wavelengths": 0.104, "birefringence_at_589_nm": 0.112, "abbe_number": 33, "onset_of_direct_absorption_at_1_per_μm_eV": 5.48, "onset_above_band_gap_eV": 0.13, "onset_of_direct_absorption_at_10_per_μm_eV": 5.87, "direct_absorption_at_589_nm_per_μm": 0, "efficiency_of_an_ideal_solar_cell_0.5_μm_thick_by_direct_absorption_percent": 0.0}, "ground_state": {"method": "r²SCAN", "program": "dft", "energy_above_hull_meV_per_atom": 51, "magnetic_order": "none"}, "notes_on_the_results": {"notes": ["Every transition is moved up by 1.07 eV, which makes the least direct gap 5.36 eV, as in HSE06. That is also its band gap.", "The transition across r²SCAN's least direct gap, at Γ, is forbidden or nearly so: its Kane energy 2|p|²/m is under 0.01 eV. The first transition at that point whose mean Kane energy is 1 eV or more lies 0.12 eV higher.", "Some polarisation reaches 1 per μm at 5.47 eV, and at 5.67 eV all of them do, a spread of 0.20 eV. By axis, it is first reached at 5.47 eV across c and 5.67 eV along c.", "Up to 12 eV, the mean ε₂, smoothed, has peaks of 7.5 at 6.3 eV and 6.1 at 9.5 eV."]}, "run_times": {"this_property": ["HSE06 single point with band energies (12 atoms, 3×3×3 k-mesh, bands at 4 k-points): 36 s on 16 vCPUs (Intel Xeon).", "r²SCAN single point with independent-particle optics, 2 runs (12 atoms, 5×5×5 k-mesh): 17 s (1 k-point for the optics, 43 empty bands) and 2.1 min (60 empty bands) on 4 vCPUs (AMD EPYC).", "Together these used 19 vCPU-minutes."]}}